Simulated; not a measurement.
{"formula": "ScTi2Ga4", "space_group": "I4/mmm", "property": "electric field gradients and quadrupole couplings", "method": {"name": "r²SCAN", "program": "dft", "known_error": "In our tests on 74 crystals, none a known magnet or with a U, 83 quadrupole couplings lay typically 10% from the measured ones, but small ones can be far off, and in four salts with nearly degenerate d orbitals Fe's Mössbauer splittings were mostly 1.6 to 3 times too large."}, "notes": ["The gradients are for atoms at rest. Vzz is the tensor's principal value of largest size. A coupling is the size of eQVzz/h, for the isotope's tabulated quadrupole moment Q (Stone, IAEA, INDC(NDS)-0833, 2021).", "The gradients are those of the magnetic state, whose order, uneven filling of the orbitals or slight distortion can give a site a gradient or an asymmetry that the structure's symmetry forbids. Where it makes a site's atoms differ, the largest is given. An NQR line leaves out the hyperfine field of that order, which would split it.", "The remaining notes are on the crystal's structure and ground state.", "r²SCAN can give a metal moments that are too large, or that the real one lacks, and can choose the wrong order."], "caution": "Some of these results are doubtful; see the notes after them.", "values": {"sites": {"Sc": {"Vzz_1e21_V_per_m2": 3.97, "asymmetry": 0.0, "isotope": "45Sc", "quadrupole_coupling_size_MHz": 21.1, "highest_NQR_line_MHz": 4.52}, "Ti": {"Vzz_1e21_V_per_m2": -2.61, "asymmetry": 0.0, "isotope": "49Ti", "quadrupole_coupling_size_MHz": 15.6, "highest_NQR_line_MHz": 3.34}, "Ga": {"Vzz_1e21_V_per_m2": -7.61, "asymmetry": 0.24, "Vzz_axis": "at right angles to c", "isotope": "69Ga", "quadrupole_coupling_size_MHz": 31.5, "highest_NQR_line_MHz": 15.9}}}, "structure": {"cell": {"a": 6.552, "c": 5.484}, "sites": [["Sc", "2a", 0, 0, 0], ["Ti", "4d", 0, 0.5, 0.25], ["Ga", "8h", 0.3014, 0.3014, 0]], "relaxed_in": "r²SCAN", "starting_structure": "a calculated one from the Materials Project"}, "ground_state": {"method": "r²SCAN", "program": "dft", "energy_above_hull_meV_per_atom": 0, "magnetic_order": "antiferromagnetic"}, "notes_on_the_results": {"notes": ["By Löwdin's projections, Ga's p orbital along the axis of Vzz holds 0.90 electrons, and the two across it 0.78 each on average. These counts move charge from anions to cations, so they compare only between sites with like neighbours, and to about 0.03 electron. So small an imbalance says little about the gradient.", "At Sc and Ti, a coarser mesh of k-points may change the gradient by up to a quarter, or by 0.04 × 10²¹ V/m² where it is small."]}, "run_times": {"this_property": ["r²SCAN single point with electric field gradients, 4 runs (14 atoms, spin-polarised): from 11 s (384 k-points) to 34 s (784 k-points) on 16 vCPUs (AMD EPYC), summing to 80 s.", "r²SCAN single point, 2 runs (14 atoms, 384 k-points, spin-polarised): 12 to 32 s each on 16 vCPUs.", "Together these used 33 vCPU-minutes."]}}